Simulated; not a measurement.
{"formula": "C17H15NS", "space_group": "P2_1", "property": "electric field gradients and quadrupole couplings", "method": {"name": "r²SCAN+rVV10", "program": "dft", "known_error": "In our tests on 74 crystals, 83 quadrupole couplings of various elements lay typically 10% from the measured ones, and within 25% four times in five, though small ones can be far off."}, "notes": ["The gradients are for atoms at rest. Vzz is the tensor's principal value of largest size. A coupling is the size of eQVzz/h, for the isotope's tabulated quadrupole moment Q (Stone, IAEA, INDC(NDS)-0833, 2021). A site's number counts its element's sites in the structure's order.", "Our tests had no ²H, and no ¹⁴N in a molecule. Where water or a CH₃, NH₃ or NH₄ group turns, a measured coupling is an average, and can be far smaller.", "The remaining notes are on the crystal's structure and ground state.", "In a crystal of molecules, the gap in r²SCAN+rVV10 was typically 35 to 45% narrower than by G₀W₀ in our tests."], "structure": {"cell": {"a": 7.82, "b": 8.285, "c": 10.259, "beta": 100.28}, "sites": [["C", "2a", 0.0312, 0.0083, 0.1267], ["C", "2a", 0.0165, 0.9172, 0.454], ["C", "2a", 0.0166, 0.52, 0.1158], ["C", "2a", 0.0719, 0.5546, -0.0011], ["C", "2a", 0.094, 0.9945, 0.3568], ["C", "2a", 0.1177, 0.8799, 0.576], ["C", "2a", 0.1713, 0.3719, 0.5762], ["C", "2a", 0.2365, 0.6384, 0.0217], ["C", "2a", 0.2711, 0.0384, 0.3847], ["C", "2a", 0.2924, 0.922, 0.6041], ["C", "2a", 0.2995, 0.6606, 0.1585], ["C", "2a", 0.3343, 0.7006, 0.9311], ["C", "2a", 0.3551, 0.1368, 0.2908], ["C", "2a", 0.3674, 1, 0.5087], ["C", "2a", 0.456, 0.7387, 0.2055], ["C", "2a", 0.4884, 0.7808, 0.9778], ["C", "2a", 0.4498, 0.2984, 0.8862], ["H", "2a", 0.1029, 0.9592, 0.8743], ["H", "2a", 0.0586, 0.8159, 0.649], ["H", "2a", 0.1523, 0.9448, 0.1201], ["H", "2a", 0.191, 0.2676, 0.6428], ["H", "2a", 0.2189, 0.3392, 0.4862], ["H", "2a", 0.2496, 0.4709, 0.626], ["H", "2a", 0.2643, 0.2247, 0.2375], ["H", "2a", 0.2871, 0.6843, 0.8261], ["H", "2a", 0.3688, 0.8983, 0.7011], ["H", "2a", 0.4029, 0.0636, 0.2164], ["H", "2a", 0.3283, 0.3611, 0.8525], ["H", "2a", 0.4659, 0.2018, 0.3461], ["H", "2a", 0.5031, 0.0359, 0.5308], ["H", "2a", 0.5012, 0.7547, 0.3108], ["H", "2a", 0.4365, 0.3314, 0.0915], ["N", "2a", 0.0156, 0.5358, 0.7617], ["S", "2a", 0.1557, 0.584, 0.2541]], "relaxed_in": "r²SCAN+rVV10", "starting_structure": "a measured one from the Crystallography Open Database"}, "values": {"sites": {"C1": {"Vzz_1e21_V_per_m2": 3.32, "asymmetry": 0.11}, "C2": {"Vzz_1e21_V_per_m2": 2.77, "asymmetry": 0.31}, "C3": {"Vzz_1e21_V_per_m2": -2.53, "asymmetry": 0.35}, "C4": {"Vzz_1e21_V_per_m2": 1.77, "asymmetry": 0.22}, "C5": {"Vzz_1e21_V_per_m2": -2.26, "asymmetry": 0.62}, "C6": {"Vzz_1e21_V_per_m2": 2.59, "asymmetry": 0.21}, "C7": {"Vzz_1e21_V_per_m2": 0.63, "asymmetry": 0.66}, "C8": {"Vzz_1e21_V_per_m2": 2.09, "asymmetry": 0.44}, "C9": {"Vzz_1e21_V_per_m2": 2.43, "asymmetry": 0.37}, "C10": {"Vzz_1e21_V_per_m2": 2.74, "asymmetry": 0.24}, "C11": {"Vzz_1e21_V_per_m2": -2.52, "asymmetry": 0.03}, "C12": {"Vzz_1e21_V_per_m2": 2.87, "asymmetry": 0.26}, "C13": {"Vzz_1e21_V_per_m2": 0.75, "asymmetry": 0.49}, "C14": {"Vzz_1e21_V_per_m2": 2.38, "asymmetry": 0.35}, "C15": {"Vzz_1e21_V_per_m2": 2.61, "asymmetry": 0.27}, "C16": {"Vzz_1e21_V_per_m2": 2.93, "asymmetry": 0.11}, "C17": {"Vzz_1e21_V_per_m2": 2.96, "asymmetry": 0.03}, "H1": {"Vzz_1e21_V_per_m2": 2.89, "asymmetry": 0.08, "isotope": "2H", "quadrupole_coupling_size_MHz": 0.2, "highest_NQR_line_MHz": 0.153}, "H2": {"Vzz_1e21_V_per_m2": 2.83, "asymmetry": 0.07, "isotope": "2H", "quadrupole_coupling_size_MHz": 0.196, "highest_NQR_line_MHz": 0.15}, "H3": {"Vzz_1e21_V_per_m2": 2.62, "asymmetry": 0.07, "isotope": "2H", "quadrupole_coupling_size_MHz": 0.181, "highest_NQR_line_MHz": 0.139}, "H4": {"Vzz_1e21_V_per_m2": 2.76, "asymmetry": 0.03, "isotope": "2H", "quadrupole_coupling_size_MHz": 0.191, "highest_NQR_line_MHz": 0.144}, "H5": {"Vzz_1e21_V_per_m2": 2.83, "asymmetry": 0.04, "isotope": "2H", "quadrupole_coupling_size_MHz": 0.196, "highest_NQR_line_MHz": 0.149}, "H6": {"Vzz_1e21_V_per_m2": 2.79, "asymmetry": 0.02, "isotope": "2H", "quadrupole_coupling_size_MHz": 0.193, "highest_NQR_line_MHz": 0.146}, "H7": {"Vzz_1e21_V_per_m2": 2.77, "asymmetry": 0.04, "isotope": "2H", "quadrupole_coupling_size_MHz": 0.192, "highest_NQR_line_MHz": 0.146}, "H8": {"Vzz_1e21_V_per_m2": 2.85, "asymmetry": 0.04, "isotope": "2H", "quadrupole_coupling_size_MHz": 0.197, "highest_NQR_line_MHz": 0.149}, "H9": {"Vzz_1e21_V_per_m2": 2.92, "asymmetry": 0.06, "isotope": "2H", "quadrupole_coupling_size_MHz": 0.202, "highest_NQR_line_MHz": 0.154}, "H10": {"Vzz_1e21_V_per_m2": 2.77, "asymmetry": 0.02, "isotope": "2H", "quadrupole_coupling_size_MHz": 0.191, "highest_NQR_line_MHz": 0.144}, "H11": {"Vzz_1e21_V_per_m2": 2.84, "asymmetry": 0.06, "isotope": "2H", "quadrupole_coupling_size_MHz": 0.196, "highest_NQR_line_MHz": 0.15}, "H12": {"Vzz_1e21_V_per_m2": 2.78, "asymmetry": 0.05, "isotope": "2H", "quadrupole_coupling_size_MHz": 0.192, "highest_NQR_line_MHz": 0.146}, "H13": {"Vzz_1e21_V_per_m2": 2.87, "asymmetry": 0.07, "isotope": "2H", "quadrupole_coupling_size_MHz": 0.198, "highest_NQR_line_MHz": 0.152}, "H14": {"Vzz_1e21_V_per_m2": 2.87, "asymmetry": 0.07, "isotope": "2H", "quadrupole_coupling_size_MHz": 0.198, "highest_NQR_line_MHz": 0.152}, "H15": {"Vzz_1e21_V_per_m2": 2.9, "asymmetry": 0.07, "isotope": "2H", "quadrupole_coupling_size_MHz": 0.2, "highest_NQR_line_MHz": 0.153}, "N": {"Vzz_1e21_V_per_m2": -8.79, "asymmetry": 0.14, "Vzz_axis": "at 56° to its shortest bond (to C)", "isotope": "14N", "quadrupole_coupling_size_MHz": 4.35, "highest_NQR_line_MHz": 3.41}, "S": {"Vzz_1e21_V_per_m2": 16.7, "asymmetry": 0.64, "isotope": "33S", "quadrupole_coupling_size_MHz": 28.0, "highest_NQR_line_MHz": 14.9}}}, "ground_state": {"method": "r²SCAN+rVV10", "program": "dft", "energy_above_hull_meV_per_atom": 167, "magnetic_order": "none"}, "notes_on_the_results": {"notes": ["Among the atoms of N, Vzz lies along 2 different directions.", "By Löwdin's projections, N's p orbital along the axis of Vzz holds 1.59 electrons, and the two across it 1.16 each on average. These counts move charge from anions to cations, so they compare only between sites with like neighbours, and to about 0.03 electron. In our tests such counts followed large changes of a gradient, but not always those of about 10%.", "The remaining notes are on the crystal's structure and ground state.", "Its volume ends 9% smaller than in the measured structure from which it began. The calculation leaves out thermal and zero-point expansion."]}, "run_times": {"this_property": ["r²SCAN+rVV10 single point with electric field gradients (68 atoms, 60 k-points): 31 s on 16 vCPUs (Intel Xeon).", "r²SCAN+rVV10 single point (68 atoms, 60 k-points): 1.8 min on 16 vCPUs (Intel Xeon).", "Together these used 36 vCPU-minutes."]}}